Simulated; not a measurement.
{"material": "CuZn(110) on TiO₂-ended SrTiO₃(001) (cubic perovskite structure)", "family": "metal films on oxides and halides", "design": {"metal": "CuZn(110)", "substrate": "SrTiO3(001):TiO2"}, "interface": "CuZn(110) on TiO₂-ended SrTiO₃(001) (cubic perovskite structure)", "metal_structure": "caesium chloride", "model": "A clean film on a clean face, at 0 K. It is strained to a common cell with at least six of its atoms to a layer, and never to a smaller one or a multiple of that, even where the two lattices match, so it usually meets the face at many different sites. The work of adhesion is the work to part them, or twice the metal's surface energy if that is less. The contact angle follows from it by the Young–Dupré equation.", "method": "r²SCAN+rVV10 with PAW at 450 eV, in the DFT code. The learned potential PET-MAD searched for the face's reconstruction and the film's placing, and DFT relaxed the lowest that it found, with the ceramic's lower half held and the film's outer layers rigid. There is no dipole correction. Each material's crystal and surface energy, and an insulator's band edges, were calculated once beforehand, and aren't among this design's timed runs.", "check_against_measurements": {"summary": "The work of adhesion was compared with published wetting, mostly read at second hand (Harding 1970, Ogino 1973, Li 1992, Gladkikh 2015, and others). Nearly all is of liquid drops, whose works were divided by 0.78, the median ratio of the liquids' measured tensions to the calculated surface energies. On 46 pairs, changes were 0.73 J/m² off, against 0.84 for predicting none, but changes of substrate alone were no better than predicting none, and Fe, Co and Ni on silica came out about 1 J/m² too low. So the least change is supported only for a change of metal. A single contact angle, fitted to all pairs, does better, at 0.60. Pairs that reacted in the laboratory were left out, though some are allowed here, such as Ti on MgO. The angle was not scored, and the height and the barrier are unchecked. Three pairs that were found later, on Y₂O₃ and BaTiO₃, were missed by 0.4 to 0.6 J/m², and leave those figures nearly as they are. Only 16 of the listed crystals were compared, so the rest are unchecked, as are films of Sb, Bi and compounds.", "properties": {"work of adhesion": {"bar": "missed, with an error in a change of 0.73 J/m² where at most 0.45 was allowed, and 73% of signs right where 80% were needed", "least_change_taken_as_resolved": "0.8 J/m²"}}, "failed": {"a work of adhesion's change between two substrates": "an error in a change of 0.68 J/m², against a bar of 0.45 and 0.60 for predicting no change"}}, "warnings": ["A barrier below about 1 eV may be no barrier at all, since r²SCAN's Fermi level stops near its own conduction edge, which lies up to 0.8 eV below HSE06's.", "There is no Hubbard U, and no spin unless the metal is a magnet, so electrons that pass to the oxide's cations are poorly described.", "The film is perfectly ordered, and none of its elements is let gather at a face. Its contact angle is only formal."], "work_of_adhesion_J_per_m2": 0.91, "work_to_part_J_per_m2": 0.91, "work_to_part_before_sides_relax_J_per_m2": 1.23, "work_to_part_by_PET_MAD_J_per_m2": 0.6, "given_back_as_sides_relax_J_per_m2": {"film": 0.11, "ceramic": 0.2}, "contact_angle_degrees": 116, "metal_surface_energy_J_per_m2": 1.61, "ceramic_surface_energy_mean_of_both_faces_J_per_m2": 1.43, "first_layer_above_highest_ceramic_atom_angstrom": 2.49, "first_layer_to_nearest_ceramic_atom": {"Cu–Sr": {"least_angstrom": 4.85, "mean_angstrom": 5.07, "film_atoms": 4, "film_atoms_near_the_least": 2, "near_means_within_angstrom": 0.35}, "Cu–O": {"least_angstrom": 3.39, "mean_angstrom": 3.39, "film_atoms": 4, "film_atoms_near_the_least": 4, "near_means_within_angstrom": 0.35}, "Cu–Ti": {"least_angstrom": 3.0, "mean_angstrom": 3.34, "film_atoms": 4, "film_atoms_near_the_least": 2, "near_means_within_angstrom": 0.35}, "Zn–Sr": {"least_angstrom": 4.49, "mean_angstrom": 4.64, "film_atoms": 4, "film_atoms_near_the_least": 3, "near_means_within_angstrom": 0.35}, "Zn–O": {"least_angstrom": 2.02, "mean_angstrom": 2.56, "film_atoms": 4, "film_atoms_near_the_least": 2, "near_means_within_angstrom": 0.35}, "Zn–Ti": {"least_angstrom": 2.98, "mean_angstrom": 3.05, "film_atoms": 4, "film_atoms_near_the_least": 4, "near_means_within_angstrom": 0.35}}, "in_the_top_angstrom_of_a_cell_of_the_bare_face": "2 O and 1 Ti", "area_angstrom2": 45.6, "film_principal_strains": [0.0057, -0.0518], "angle_as_laid_between_film_shortest_in_plane_bond_and_face_shortest_repeat_degrees": 11.3, "k_mesh": [5, 3, 1], "electron_barrier_with_HSE06_edges_eV": 0.39, "ceramic_HSE06_gap_on_its_mesh_eV": 3.36, "barrier_range_over_the_middle_atoms_eV": 0.25, "barrier_definition": "The bulk's HSE06 conduction edge, lined up on the electrostatic potential at the slab's middle atoms, less the slab's r²SCAN+rVV10 Fermi level. The range is the span of those atoms' line-ups. That span is between single sites of a thin, relaxed slab, and isn't the mean's error. In 173 test designs the innermost atoms alone moved the mean by at most about 0.25 eV.", "bulk_HSE06_and_r2SCAN_edges_seconds_on_16_CPUs": 19, "crystals": ["CuZn is indexed in Pm-3m, with a = 2.906 Å, as DFT relaxed it. It started from the Crystallography Open Database's entry 9008814, which PET-MAD relaxed first."], "structure_relaxed_by_PET_MAD": {"cell_angstrom": [[3.897, 3.897, 0.0], [-7.794, 3.897, 0.0], [0.0, 0.0, 29.867]], "elements": ["Sr", "Sr", "Sr", "O", "O", "O", "Ti", "Ti", "Ti", "O", "O", "O", "O", "O", "O", "Sr", "Sr", "Sr", "O", "O", "O", "Ti", "Ti", "Ti", "O", "O", "O", "O", "O", "O", "Sr", "Sr", "Sr", "O", "O", "O", "Ti", "Ti", "Ti", "O", "O", "O", "O", "O", "O", "Zn", "Zn", "Zn", "Zn", "Cu", "Cu", "Cu", "Cu", "Zn", "Zn", "Zn", "Zn", "Cu", "Cu", "Cu", "Cu", "Zn", "Zn", "Zn", "Zn", "Cu", "Cu", "Cu", "Cu", "Zn", "Zn", "Zn", "Zn", "Cu", "Cu", "Cu", "Cu"], "positions_angstrom": [[-3.896, 3.898, 5.688], [-7.793, 3.898, 5.688], [0.001, 3.898, 5.688], [-1.949, 5.846, 5.5], [1.948, 1.948, 5.5], [-1.949, 1.948, 5.5], [-1.947, 5.846, 7.4], [-5.844, 5.846, 7.4], [-1.947, 1.949, 7.4], [-3.897, 5.846, 7.446], [0.0, 1.949, 7.446], [-3.897, 1.949, 7.446], [-1.947, 3.897, 7.447], [-5.844, 3.897, 7.447], [1.95, 3.897, 7.447], [-3.897, 3.897, 9.417], [0.0, 0.0, 9.417], [0.0, 3.897, 9.417], [-1.949, 5.846, 9.417], [1.948, 1.948, 9.417], [-1.949, 1.948, 9.417], [-1.973, 5.842, 11.317], [1.94, 1.93, 11.318], [-1.968, 1.935, 11.326], [-3.888, 5.856, 11.349], [0.018, 1.953, 11.392], [-3.896, 1.954, 11.39], [-1.94, 3.912, 11.392], [-5.83, 3.904, 11.35], [1.959, 3.895, 11.389], [-3.928, 3.887, 13.38], [-3.91, 7.766, 13.381], [-0.02, 3.876, 13.317], [-2.013, 5.941, 13.365], [2.043, 1.888, 13.368], [-1.938, 1.955, 13.299], [-1.938, 5.741, 15.213], [-5.951, 5.858, 15.218], [-2.008, 1.893, 15.141], [-3.837, 5.899, 15.463], [0.015, 1.98, 15.173], [-3.868, 1.968, 15.18], [-1.915, 3.911, 15.172], [-5.789, 3.954, 15.463], [1.963, 3.925, 15.19], [-0.906, 2.961, 17.894], [-3.865, 5.876, 17.49], [1.004, 4.869, 17.957], [-5.784, 3.904, 17.487], [-0.458, 0.54, 18.182], [-3.324, 3.405, 18.185], [1.524, 2.427, 18.178], [-1.438, 5.391, 18.174], [0.566, 1.458, 20.267], [-2.425, 4.451, 20.267], [2.502, 3.401, 20.259], [-4.38, 2.488, 20.26], [-1.901, 1.976, 20.158], [-4.81, 4.877, 19.688], [0.036, 3.914, 20.111], [-2.895, 6.86, 19.683], [-1.022, 3.036, 22.312], [-3.945, 5.959, 22.312], [0.926, 4.985, 22.312], [-5.894, 4.011, 22.312], [-0.535, 0.601, 22.312], [-3.458, 3.524, 22.312], [1.413, 2.549, 22.312], [-1.51, 5.472, 22.312], [0.439, 1.575, 24.367], [-2.484, 4.498, 24.367], [2.388, 3.524, 24.367], [-4.432, 2.549, 24.367], [-1.997, 2.062, 24.367], [-4.92, 4.985, 24.367], [-0.048, 4.011, 24.367], [-2.971, 6.934, 24.367]]}, "structure_relaxed_by_DFT": {"cell_angstrom": [[3.897, 3.897, 0.0], [-7.794, 3.897, 0.0], [0.0, 0.0, 29.867]], "elements": ["Sr", "Sr", "Sr", "O", "O", "O", "Ti", "Ti", "Ti", "O", "O", "O", "O", "O", "O", "Sr", "Sr", "Sr", "O", "O", "O", "Ti", "Ti", "Ti", "O", "O", "O", "O", "O", "O", "Sr", "Sr", "Sr", "O", "O", "O", "Ti", "Ti", "Ti", "O", "O", "O", "O", "O", "O", "Zn", "Zn", "Zn", "Zn", "Cu", "Cu", "Cu", "Cu", "Zn", "Zn", "Zn", "Zn", "Cu", "Cu", "Cu", "Cu", "Zn", "Zn", "Zn", "Zn", "Cu", "Cu", "Cu", "Cu", "Zn", "Zn", "Zn", "Zn", "Cu", "Cu", "Cu", "Cu"], "positions_angstrom": [[-3.896, 3.898, 5.688], [-7.793, 3.898, 5.688], [0.001, 3.898, 5.688], [-1.949, 5.846, 5.5], [1.948, 1.948, 5.5], [-1.949, 1.948, 5.5], [-1.947, 5.846, 7.4], [-5.844, 5.846, 7.4], [-1.947, 1.949, 7.4], [-3.897, 5.846, 7.446], [0.0, 1.949, 7.446], [-3.897, 1.949, 7.446], [-1.947, 3.897, 7.447], [-5.844, 3.897, 7.447], [1.95, 3.897, 7.447], [-3.897, 3.897, 9.417], [0.0, 0.0, 9.417], [0.0, 3.897, 9.417], [-1.949, 5.846, 9.417], [1.948, 1.948, 9.417], [-1.949, 1.948, 9.417], [-1.968, 5.842, 11.322], [1.946, 1.929, 11.323], [-1.961, 1.935, 11.323], [-3.892, 5.855, 11.335], [0.012, 1.95, 11.383], [-3.901, 1.95, 11.385], [-1.948, 3.909, 11.384], [-5.836, 3.902, 11.337], [1.949, 3.893, 11.383], [-3.932, 3.892, 13.381], [-3.905, 7.762, 13.382], [-0.021, 3.875, 13.313], [-2.023, 5.951, 13.355], [2.056, 1.877, 13.356], [-1.932, 1.958, 13.284], [-1.937, 5.74, 15.214], [-5.954, 5.863, 15.218], [-2.009, 1.894, 15.123], [-3.849, 5.879, 15.443], [0.012, 1.97, 15.136], [-3.872, 1.956, 15.142], [-1.924, 3.906, 15.135], [-5.807, 3.939, 15.44], [1.958, 3.92, 15.154], [-0.916, 2.97, 17.881], [-3.871, 5.884, 17.472], [1.002, 4.88, 17.944], [-5.792, 3.911, 17.464], [-0.456, 0.544, 18.176], [-3.341, 3.421, 18.176], [1.526, 2.422, 18.171], [-1.456, 5.414, 18.17], [0.552, 1.471, 20.25], [-2.426, 4.448, 20.246], [2.488, 3.418, 20.238], [-4.375, 2.487, 20.242], [-1.906, 1.986, 20.121], [-4.821, 4.885, 19.708], [0.029, 3.921, 20.071], [-2.9, 6.868, 19.707], [-1.016, 3.032, 22.265], [-3.939, 5.954, 22.265], [0.932, 4.98, 22.265], [-5.888, 4.006, 22.265], [-0.529, 0.596, 22.265], [-3.452, 3.519, 22.265], [1.419, 2.544, 22.265], [-1.504, 5.467, 22.265], [0.445, 1.57, 24.32], [-2.478, 4.493, 24.32], [2.394, 3.519, 24.32], [-4.426, 2.544, 24.32], [-1.991, 2.057, 24.32], [-4.913, 4.98, 24.32], [-0.042, 4.006, 24.32], [-2.965, 6.929, 24.32]]}, "run_times": ["search of a film's placings with PET-MAD (77 atoms): 141 s on 16 vCPUs (AMD EPYC).", "r²SCAN+rVV10 relaxation of a slab, 5 runs (32 to 77 atoms): 47 to 258 s each on 16 vCPUs (AMD EPYC, Intel Xeon).", "r²SCAN+rVV10 levels of a slab (77 atoms): 51 s on 16 vCPUs (AMD EPYC)."]}